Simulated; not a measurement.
{"formula": "Sc3SnC", "space_group": "Pm-3m", "property": "a calculation that gave no result", "of": {"calculation": "a core-hole calculation", "settings": {"element": "Sc", "functional": "hse06"}}, "method": {"name": "a core-hole calculation in HSE06, for the crystal as relaxed in r²SCAN", "program": "dft"}, "structure": {"cell": {"a": 4.523}, "sites": [["Sc", "3c", 0, 0.5, 0.5], ["Sn", "1a", 0, 0, 0], ["C", "1b", 0.5, 0.5, 0.5]], "relaxed_in": "r²SCAN", "starting_structure": "a calculated one from the Materials Project"}, "ground_state": {"method": "r²SCAN", "program": "dft", "energy_above_hull_meV_per_atom": 0, "magnetic_order": "none"}, "notes_on_the_results": {"notes": ["The DFT code gave no binding energy, since with the hole the supercell's moments or occupations changed by more than it allows for a hole."]}, "run_times": {"this_calculation": ["HSE06 single point (5 atoms, 256 k-points): 10 s on 16 vCPUs (AMD EPYC).", "HSE06 ΔSCF core-level binding energy from a ground state and a spin-polarised core-hole run, with its final state rejected (40 atoms, 32 k-points): 29 min on 32 vCPUs (AMD EPYC).", "Together these used 15 vCPU-hours."]}}